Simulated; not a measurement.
{"formula": "C16H16N2O10Zn", "space_group": "P1", "property": "orbital make-up of the electronic states", "method": {"name": "r²SCAN+rVV10, with Löwdin's projections of the states", "program": "our DFT code", "known_error": "In our tests on 61 crystals, our DFT code and VASP agreed within 0.05 eV on a centre and 1 point on a share nine times in ten, but another choice of orbitals often changes a share by 10 to 60% of itself, and typically moves a centre by 0.1 eV, or by 0.3 for an early metal's d and 0.7 for a metal's p."}, "notes": ["Our DFT code projects the states on free atoms' orbitals, made orthogonal by Löwdin's method, and our own script averages over energy, so counts and shares are approximate.", "A shell's centre is the mean energy of the middle 80% of its filled states, over all its element's atoms, and its marks are the means around their 10% and 90% points. Its count includes its share of the bonds, so a formally empty shell has one too.", "In our tests against measurement (in arXiv:1505.05245 and arXiv:2007.11150), r²SCAN put the d states of Zn and Cd 1.6 to 3.2 eV too high.", "Energies are from the valence-band top, and states are counted down to −12 eV, or −17 for Zn 3d. A shell may have gaps between its marks, so its centre is a mean and needn't be a level. Weight in a distant band can pull a mark far out, and the centre too.", "The shares of the highest filled and the lowest empty state are means over any states that are degenerate with them. Those within 0.3 eV can differ, since a flatter band nearby can outweigh that state.", "The rest of the states lies in shells that aren't named, such as most elements' outer s, or in no orbital, as between the atoms. Most metals' empty p shells aren't projected on, so their neighbours' counts and shares take in part of that weight.", "The remaining notes are on the crystal's structure and ground state.", "The gap in r²SCAN+rVV10 is typically 20 to 30% too narrow, by our tests."], "caution": "Some of these results are doubtful; see the notes after them.", "values": {"filled_shells": {"N 2p": {"electrons_per_atom": 3.0, "centre_eV": -6.18, "lower_mark_eV": -10.8, "upper_mark_eV": -2.1}, "H 1s": {"electrons_per_atom": 0.6, "centre_eV": -5.66, "lower_mark_eV": -9.2, "upper_mark_eV": -3.2}, "Zn 3d": {"electrons_per_atom": 9.9, "centre_eV": -3.76, "lower_mark_eV": -5.4, "upper_mark_eV": -2.1}, "C 2p": {"electrons_per_atom": 2.6, "centre_eV": -5.04, "lower_mark_eV": -9.5, "upper_mark_eV": -1.3}, "O 2p": {"electrons_per_atom": 4.8, "centre_eV": -2.61, "lower_mark_eV": -6.7, "upper_mark_eV": -0.2}}, "shares_within_0.3_eV_of_the_valence_band_top_percent": {"O 2p": 85, "C 2p": 10, "Zn 3d": 2, "the rest": 3}, "shares_within_0.3_eV_of_the_conduction_band_bottom_percent": {"C 2p": 66, "N 2p": 19, "O 2p": 11, "H 1s": 1, "the rest": 4}, "shares_of_the_highest_filled_state_percent": {"O 2p": 87, "C 2p": 9, "Zn 3d": 1, "the rest": 2}, "shares_of_the_lowest_empty_state_percent": {"C 2p": 65, "N 2p": 19, "O 2p": 10, "H 1s": 1, "the rest": 5}}, "structure": {"cell": {"a": 6.741, "b": 7.72, "c": 8.328, "alpha": 104.23, "beta": 93.31, "gamma": 101.32}, "sites": [["N", "1a", -0.0074, -0.0026, -0.0053], ["N", "1a", 0.3099, 0.2942, 0.6611], ["H", "1a", 0.1369, 0.3373, 0.4666], ["H", "1a", 0.2247, 0.216, 0.1193], ["H", "1a", 0.3117, 0.9014, 0.7619], ["H", "1a", 0.2865, 0.5647, 0.7504], ["H", "1a", 0.4383, 1.0113, 0.1988], ["H", "1a", 0.4726, 0.2395, 0.8538], ["H", "1a", 0.5165, 0.5106, 0.8227], ["H", "1a", 0.6167, 0.9165, 0.5047], ["H", "1a", 0.6778, 0.0407, 0.3855], ["H", "1a", 0.7496, 0.0439, 0.8569], ["H", "1a", 0.7708, 0.7724, 0.869], ["H", "1a", 0.7503, 0.2465, 0.6227], ["H", "1a", 0.8795, 0.4412, 0.6358], ["H", "1a", 0.9679, 0.2241, 0.9039], ["H", "1a", 0.9605, 0.5505, 0.9451], ["H", "1a", 0.976, 0.0059, 0.357], ["Zn", "1a", 0.6516, 0.5299, 0.2674], ["C", "1a", 0.0234, 0.7298, 0.4905], ["C", "1a", 0.0247, 0.6961, -0.0135], ["C", "1a", 0.0838, 0.052, 0.4673], ["C", "1a", 0.1305, 0.929, 0.5522], ["C", "1a", 0.173, 0.2349, 0.5245], ["C", "1a", 0.1762, 0.068, 0.0852], ["C", "1a", 0.2161, 0.7645, 0.0766], ["C", "1a", 0.2698, 0.9945, 0.6945], ["C", "1a", 0.2918, 0.9532, 0.1259], ["C", "1a", 0.3362, 0.6326, 0.1186], ["C", "1a", 0.3598, 0.1783, 0.7462], ["C", "1a", 0.4053, 0.4893, 0.7158], ["C", "1a", 0.5116, 0.5645, 0.5817], ["C", "1a", 0.7878, 0.2244, 0.1073], ["C", "1a", 0.8726, 0.1227, 0.9536], ["C", "1a", 0.9161, 0.8155, 0.9454], ["O", "1a", 0.047, 0.6253, 0.578], ["O", "1a", 0.2516, 0.4687, 0.0867], ["O", "1a", 0.5055, 0.4528, 0.4405], ["O", "1a", 0.5201, 0.7029, 0.183], ["O", "1a", 0.5927, 0.7302, 0.6241], ["O", "1a", 0.616, 0.0363, 0.4866], ["O", "1a", 0.6866, 0.338, 0.0755], ["O", "1a", 0.8201, 0.1941, 0.2439], ["O", "1a", 0.8188, 0.3617, 0.7025], ["O", "1a", 0.916, 0.6907, 0.3506]], "relaxed_in": "r²SCAN+rVV10", "starting_structure": "a measured one from the Crystallography Open Database"}, "ground_state": {"method": "r²SCAN+rVV10", "program": "our DFT code", "energy_above_hull_meV_per_atom": 187, "magnetic_order": "none"}, "notes_on_the_results": {"notes": ["What a shell has below the lowest energy that is counted, as in the 2s bands of N, O and F, is left out, so its count can be short. That limit may run through a band here, so the marks and centres of N 2p may depend on it."]}, "run_times": {"this_property": ["Our DFT code, r²SCAN+rVV10 single point with density of states (45 atoms, 48 k-points, 504-point k-mesh for the density of states): 4.3 min on 16 vCPUs (AMD EPYC)."]}}